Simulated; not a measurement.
{"material": "amorphous Zn₀.₆Hf₀.₄O₁.₄ on Si", "family": "amorphous insulators on silicon, germanium and other cubic channels", "design": {"channel": "Si", "host": "Zn", "guest": "Hf", "share": 0.4, "nitrogen": 0}, "what": "one cell of amorphous Zn₀.₆Hf₀.₄O₁.₄", "formula": "Hf20Zn30O70", "method": "Quenched from the melt with the learned potential PET-MAD, which also gave the vibrations, and relaxed with its cell in r²SCAN (our DFT code). The gap with vibrations is from one snapshot, so its difference from the gap at rest is noisy. A gap is at Γ. It passes over one filled level for every 20 anions, and up to as many empty ones that are spread over fewer than ten atoms. The optical permittivity is from r²SCAN in VASP.", "check_against_measurements": {"summary": "This method failed its check, against internal photoemission from one group on 12 channels and photoemission from seven groups on silicon. Between channels, a change in the insulator's conduction edge over the channel's valence edge was 0.68 eV off (root mean square), where 0.5 was allowed and predicting no change gives 0.70. A change of insulator was 0.69 eV off for electrons, against 0.64, and 0.87 for holes, against 0.92. Without silica, both were about twice as far off as predicting no change. Against internal photoemission, the conduction edges of insulators other than silica lay 0.5 eV too low on silicon, on average, and 0.5 eV too high on germanium. Barriers for holes were 0.7 eV too high on average, and Al₂O₃'s and HfO₂'s on silicon 0.9 to 2.3 eV too high. Nine of the alloy channels weren't compared, SiGe among them. The channel's gap, which the barrier for electrons subtracts, is unchecked, as are the density, the permittivity and the bonds.", "properties": {}}, "caveats": ["By our own rule, a cell is partly crystallised if its cations' strongest Bragg peak is over half a perfect crystal's. Glassy ones have 0.15 to 0.4 of it, and some lie between.", "The hybrid's gaps of these glasses can miss those of real films by about 2 eV either way. Silica's is 9.9 eV against a measured 8.9 (Afanas'ev and Stesmans, 2000)."], "quench_ps": 14.1, "partly_crystallised": false, "density_g_cm3": 7.258, "optical_permittivity_zz": 3.997, "gap_ev": {"r2scan": 2.714, "hse06": 3.905, "dielectric_dependent_pbe0": 4.644, "dielectric_dependent_pbe0_with_vibrations": 4.459}, "cations": {"Hf": {"anions_around": 6.1, "median_bond_angstrom": 2.09}, "Zn": {"anions_around": 4.067, "median_bond_angstrom": 1.986}}, "largest_force_left_ev_angstrom": 0.054, "structure_from_learned_potential": {"lattice_angstrom": [[11.494, 0.0, 0.0], [0.0, 11.494, 0.0], [0.0, 0.0, 11.494]], "sites_fractional": [["O", 0.6931, 0.741, 0.9091], ["O", 0.4617, 0.43, 0.6735], ["O", 0.1956, 0.1282, 0.9418], ["O", 0.699, 0.2863, 0.4508], ["Hf", 0.2473, 0.7356, 0.8812], ["O", 0.4656, 0.4428, 0.9361], ["Hf", 0.1296, 0.2967, 0.0441], ["O", 0.3211, 0.9944, 0.6215], ["Hf", 0.608, 0.1009, 0.7372], ["O", 0.3118, 0.7984, 0.2337], ["O", 0.0415, 0.3156, 0.8799], ["O", 0.2222, 0.4253, 0.9439], ["Zn", 0.5471, 0.2835, 0.1876], ["O", 0.1916, 0.4192, 0.7054], ["Hf", 0.9263, 0.0787, 0.6375], ["O", 0.1182, 0.9456, 0.1173], ["Hf", 0.6956, 0.8152, 0.7351], ["Hf", 0.0658, 0.0067, 0.9607], ["Hf", 0.3724, 0.1547, 0.9616], ["Hf", 0.8861, 0.3086, 0.7941], ["Zn", 0.9794, 0.7699, 0.8098], ["Zn", 0.2779, 0.2397, 0.2656], ["Zn", 0.9918, 0.5558, 0.4061], ["Zn", 0.0204, 0.2788, 0.3043], ["O", 0.4431, 0.7785, 0.4875], ["Hf", 0.2038, 0.0574, 0.4664], ["Zn", 0.909, 0.8, 0.5452], ["O", 0.8814, 0.1407, 0.4843], ["Hf", 0.8434, 0.1774, 0.1051], ["O", 0.3275, 0.2497, 0.8008], ["O", 0.632, 0.0448, 0.3937], ["Zn", 0.2091, 0.4997, 0.2768], ["O", 0.0961, 0.6254, 0.2738], ["O", 0.8576, 0.2909, 0.2488], ["Zn", 0.39, 0.8686, 0.3597], ["O", 0.108, 0.6463, 0.8053], ["Zn", 0.4915, 0.1318, 0.4246], ["Hf", 0.5985, 0.3572, 0.5933], ["O", 0.9132, 0.4774, 0.8056], ["O", 0.5829, 0.9475, 0.6311], ["O", 0.4017, 0.0423, 0.0922], ["O", 0.9446, 0.6355, 0.9803], ["Zn", 0.8595, 0.3234, 0.5223], ["Zn", 0.3508, 0.4368, 0.0638], ["O", 0.3617, 0.0287, 0.3896], ["O", 0.5293, 0.2268, 0.0206], ["O", 0.1505, 0.8916, 0.8603], ["O", 0.9198, 0.8824, 0.9236], ["O", 0.8684, 0.5601, 0.2606], ["O", 0.9907, 0.2645, 0.6563], ["O", 0.1382, 0.1508, 0.331], ["Hf", 0.7814, 0.7067, 0.3224], ["Zn", 0.7797, 0.4327, 0.2161], ["O", 0.82, 0.931, 0.6427], ["O", 0.0127, 0.1637, 0.0685], ["O", 0.8354, 0.7023, 0.7373], ["O", 0.1149, 0.5574, 0.5255], ["O", 0.7934, 0.2815, 0.9573], ["O", 0.4684, 0.0576, 0.8395], ["Zn", 0.1625, 0.9139, 0.6908], ["Zn", 0.5714, 0.0516, 0.1253], ["Zn", 0.5531, 0.6432, 0.48], ["Zn", 0.4982, 0.9075, 0.9334], ["O", 0.9971, 0.3786, 0.4407], ["Zn", 0.8121, 0.601, 0.8837], ["O", 0.5141, 0.79, 0.7903], ["Hf", 0.3439, 0.4344, 0.7937], ["O", 0.0867, 0.0315, 0.5974], ["O", 0.8043, 0.8497, 0.4185], ["O", 0.9781, 0.092, 0.8178], ["O", 0.5195, 0.1867, 0.5917], ["O", 0.6672, 0.5152, 0.8817], ["O", 0.2, 0.6477, 0.0233], ["O", 0.1277, 0.9168, 0.3796], ["Zn", 0.7859, 0.5823, 0.6225], ["O", 0.2767, 0.7729, 0.6929], ["Hf", 0.0564, 0.51, 0.9082], ["Zn", 0.141, 0.6686, 0.6365], ["Zn", 0.1505, 0.2493, 0.7674], ["Zn", 0.1536, 0.7777, 0.2991], ["O", 0.8176, 0.7803, 0.1712], ["O", 0.6176, 0.66, 0.3179], ["O", 0.7807, 0.1624, 0.7217], ["Hf", 0.6234, 0.3522, 0.9395], ["Zn", 0.2871, 0.9229, 0.1132], ["O", 0.8013, 0.0307, 0.0323], ["Hf", 0.5336, 0.6299, 0.8987], ["O", 0.3547, 0.8311, 0.981], ["Hf", 0.7677, 0.8535, 0.0285], ["O", 0.0381, 0.8023, 0.6438], ["O", 0.646, 0.6966, 0.6108], ["O", 0.3677, 0.6104, 0.8324], ["Hf", 0.7632, 0.1506, 0.3549], ["Zn", 0.8306, 0.0339, 0.8649], ["O", 0.7638, 0.4121, 0.6415], ["Hf", 0.4239, 0.852, 0.6415], ["O", 0.6338, 0.4237, 0.1384], ["O", 0.6033, 0.277, 0.7859], ["Zn", 0.3404, 0.6806, 0.1147], ["O", 0.6048, 0.9045, 0.0643], ["O", 0.887, 0.0709, 0.2514], ["Zn", 0.6926, 0.9348, 0.5016], ["O", 0.2304, 0.2171, 0.5571], ["Zn", 0.4256, 0.4215, 0.3766], ["O", 0.6824, 0.9685, 0.8344], ["O", 0.0182, 0.4364, 0.0649], ["O", 0.5503, 0.4749, 0.4678], ["Zn", 0.5499, 0.5658, 0.1965], ["O", 0.5026, 0.6531, 0.0612], ["Zn", 0.3593, 0.1628, 0.6573], ["Hf", 0.1497, 0.3842, 0.5385], ["O", 0.3768, 0.5125, 0.214], ["O", 0.3077, 0.269, 0.0876], ["O", 0.1492, 0.3487, 0.217], ["Zn", 0.0419, 0.0107, 0.2576], ["O", 0.6739, 0.1657, 0.1923], ["O", 0.2651, 0.4131, 0.4142], ["O", 0.4416, 0.259, 0.3145], ["O", 0.8623, 0.6382, 0.4791], ["Zn", 0.989, 0.5945, 0.1382]]}, "structure_after_r2scan": {"lattice_angstrom": [[11.425, -0.137, -0.102], [-0.137, 11.509, -0.085], [-0.102, -0.085, 11.575]], "sites_fractional": [["O", 0.693, 0.7428, 0.9094], ["O", 0.4688, 0.4332, 0.6794], ["O", 0.1945, 0.1296, 0.9446], ["O", 0.6988, 0.2841, 0.4515], ["Hf", 0.2497, 0.7375, 0.8767], ["O", 0.4677, 0.4451, 0.936], ["Hf", 0.1304, 0.2965, 0.043], ["O", 0.3192, 0.9926, 0.6206], ["Hf", 0.6054, 0.1022, 0.7373], ["O", 0.3104, 0.7985, 0.231], ["O", 0.041, 0.3167, 0.8807], ["O", 0.2249, 0.4248, 0.9434], ["Zn", 0.5429, 0.2778, 0.183], ["O", 0.1952, 0.4179, 0.7009], ["Hf", 0.9265, 0.0805, 0.6396], ["O", 0.1177, 0.9463, 0.1163], ["Hf", 0.6982, 0.8151, 0.7345], ["Hf", 0.065, 0.0063, 0.9604], ["Hf", 0.3722, 0.153, 0.9617], ["Hf", 0.8837, 0.3127, 0.7976], ["Zn", 0.9811, 0.7741, 0.8069], ["Zn", 0.2777, 0.2381, 0.2631], ["Zn", 0.9925, 0.555, 0.4078], ["Zn", 0.0208, 0.2747, 0.3043], ["O", 0.4364, 0.7728, 0.4876], ["Hf", 0.2014, 0.055, 0.4644], ["Zn", 0.9125, 0.8073, 0.5412], ["O", 0.8761, 0.136, 0.4864], ["Hf", 0.8419, 0.1791, 0.1041], ["O", 0.3258, 0.2482, 0.8005], ["O", 0.629, 0.0403, 0.3889], ["Zn", 0.2101, 0.4984, 0.2751], ["O", 0.0981, 0.6221, 0.275], ["O", 0.8558, 0.2906, 0.2495], ["Zn", 0.3897, 0.8654, 0.3613], ["O", 0.1039, 0.6483, 0.8046], ["Zn", 0.4916, 0.1305, 0.4244], ["Hf", 0.6001, 0.358, 0.5947], ["O", 0.9142, 0.4796, 0.8142], ["O", 0.5805, 0.951, 0.6275], ["O", 0.4007, 0.0455, 0.0946], ["O", 0.9486, 0.6376, 0.989], ["Zn", 0.8605, 0.3207, 0.5253], ["Zn", 0.3546, 0.4377, 0.0625], ["O", 0.3593, 0.0244, 0.3913], ["O", 0.5277, 0.2313, 0.0163], ["O", 0.1518, 0.8934, 0.8602], ["O", 0.9169, 0.882, 0.9233], ["O", 0.8667, 0.5603, 0.2653], ["O", 0.9858, 0.2644, 0.6593], ["O", 0.1394, 0.1483, 0.3298], ["Hf", 0.7813, 0.7073, 0.3241], ["Zn", 0.7761, 0.4296, 0.2221], ["O", 0.8198, 0.929, 0.6438], ["O", 0.0106, 0.1631, 0.0661], ["O", 0.8345, 0.7015, 0.7421], ["O", 0.1201, 0.5566, 0.524], ["O", 0.7936, 0.2842, 0.9597], ["O", 0.4665, 0.0573, 0.8398], ["Zn", 0.1643, 0.9183, 0.691], ["Zn", 0.5677, 0.0417, 0.1346], ["Zn", 0.5506, 0.6427, 0.4797], ["Zn", 0.5031, 0.9078, 0.9269], ["O", 0.9979, 0.3743, 0.4413], ["Zn", 0.8163, 0.6038, 0.8875], ["O", 0.5146, 0.789, 0.7858], ["Hf", 0.3463, 0.4338, 0.7936], ["O", 0.085, 0.0324, 0.5956], ["O", 0.8058, 0.853, 0.4171], ["O", 0.9798, 0.0881, 0.8174], ["O", 0.5183, 0.1879, 0.5914], ["O", 0.6689, 0.5178, 0.886], ["O", 0.2001, 0.6453, 0.0155], ["O", 0.1199, 0.9137, 0.3776], ["Zn", 0.7908, 0.586, 0.6203], ["O", 0.2772, 0.7729, 0.6952], ["Hf", 0.0622, 0.5168, 0.9171], ["Zn", 0.1386, 0.6681, 0.6371], ["Zn", 0.1469, 0.2547, 0.7663], ["Zn", 0.1518, 0.7772, 0.2957], ["O", 0.8146, 0.7788, 0.1733], ["O", 0.6158, 0.6604, 0.3202], ["O", 0.7797, 0.1602, 0.7234], ["Hf", 0.6251, 0.3553, 0.9405], ["Zn", 0.2868, 0.9218, 0.112], ["O", 0.8003, 0.0306, 0.0316], ["Hf", 0.5351, 0.6305, 0.9006], ["O", 0.3575, 0.8316, 0.9814], ["Hf", 0.7682, 0.8533, 0.0315], ["O", 0.0397, 0.8029, 0.6435], ["O", 0.6489, 0.7026, 0.6057], ["O", 0.3672, 0.61, 0.8323], ["Hf", 0.7614, 0.1499, 0.3538], ["Zn", 0.8296, 0.0334, 0.8651], ["O", 0.7667, 0.4154, 0.6419], ["Hf", 0.4237, 0.8514, 0.6391], ["O", 0.6308, 0.4233, 0.14], ["O", 0.6075, 0.2788, 0.7864], ["Zn", 0.3406, 0.6816, 0.1117], ["O", 0.6046, 0.9011, 0.0643], ["O", 0.8873, 0.0749, 0.2507], ["Zn", 0.6927, 0.9358, 0.501], ["O", 0.2314, 0.2176, 0.5513], ["Zn", 0.4291, 0.4186, 0.3738], ["O", 0.6781, 0.9695, 0.8324], ["O", 0.022, 0.4368, 0.0674], ["O", 0.5519, 0.4737, 0.4714], ["Zn", 0.5499, 0.5662, 0.1949], ["O", 0.5027, 0.6534, 0.0615], ["Zn", 0.3559, 0.1635, 0.6565], ["Hf", 0.1544, 0.3845, 0.5339], ["O", 0.377, 0.5136, 0.2132], ["O", 0.3097, 0.2709, 0.0874], ["O", 0.149, 0.3445, 0.2169], ["Zn", 0.0392, 0.0089, 0.254], ["O", 0.6711, 0.1633, 0.1902], ["O", 0.2687, 0.415, 0.412], ["O", 0.4425, 0.2563, 0.3132], ["O", 0.8664, 0.6416, 0.4792], ["Zn", 0.9844, 0.5904, 0.1434]]}, "run_times": ["r²SCAN and HSE06 on the channel's crystal in our DFT code (8 atoms): 26 s on 16 vCPUs (Intel Xeon).", "melt, quench and vibrations of the glass with PET-MAD, 6 runs (120 atoms): 1,424 to 3,411 s each on 4 vCPUs (AMD EPYC, Intel Xeon).", "r²SCAN relaxation of the glass in our DFT code, 6 runs (120 atoms): 256 to 557 s each on 16 vCPUs (AMD EPYC, Intel Xeon).", "levels of the glass in our DFT code, once with HSE06 and twice with dielectric-dependent PBE0, 6 runs (120 atoms): 662 to 1,218 s each on 16 vCPUs (AMD EPYC, Intel Xeon).", "melt and quench of the insulator on the channel with PET-MAD, 10 runs (236 atoms): 957 to 4,387 s each on 16 vCPUs (AMD EPYC, Intel Xeon).", "r²SCAN relaxation of the stack in our DFT code, 10 runs (236 atoms): 171 to 645 s each on 16 vCPUs (AMD EPYC, Intel Xeon)."]}